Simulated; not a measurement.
{"material": "amorphous Fe₄₃Co₃₆B₂₁", "nominal_atomic_percent": {"B": 21.0, "Co": 36.0, "Fe": 43.0}, "how_its_cells_were_made": "The learned potential PET-OMat-S 1.0 cooled 4 melts of about 100 atoms (starting temperature 2700 to 2900 K) at 75 to 80 K/ps, with its pressure corrected to DFT's, to 45% of their starting temperature, and then to 300 K in a few ps. VASP, in r²SCAN at one k-point, with collinear spin from a ferromagnetic start, then relaxed each glass's atoms and volume at 0 K. So fast a quench leaves more disorder than a real glass has, and the composition may really crystallise or unmix.", "cell": "Number 4 of 4. One cell's values scatter about the glass's.", "atoms_in_the_cell": {"B": 21, "Co": 37, "Fe": 44}, "structure": {"method": "A learned potential's quench, relaxed in r²SCAN by VASP.", "cubic_cell_side_angstrom": 10.135, "positions_angstrom": {"B": [[8.07, 5.98, 10.02], [5.57, 6.57, 7.42], [3.8, 7.89, 0.73], [5.12, 10.04, 7.28], [8.84, 6.29, 6.53], [9.53, 3.21, 1.53], [8.02, 9.87, 3.91], [8.41, 9.43, 8.06], [6.67, 9.07, 10.1], [4.87, 1.81, 9.91], [3.47, 2.3, 5.83], [7.72, 4.39, 9.29], [1.0, 3.59, 7.34], [8.54, 7.78, 7.44], [0.55, 7.15, 2.44], [3.36, 6.23, 3.91], [5.81, 4.9, 1.87], [1.49, 6.83, 7.64], [2.13, 8.32, 6.95], [0.11, 4.52, 4.41], [4.48, 3.65, 5.46]], "Co": [[6.23, 9.55, 5.45], [8.51, 3.59, 3.52], [6.37, 2.85, 2.53], [7.47, 2.74, 7.16], [4.6, 1.13, 1.6], [9.69, 8.56, 3.61], [3.04, 4.08, 6.84], [4.57, 4.49, 3.49], [0.31, 8.77, 1.01], [2.59, 7.91, 9.19], [0.52, 1.4, 1.1], [5.57, 1.7, 5.9], [7.72, 4.47, 1.33], [8.25, 7.94, 9.61], [2.22, 8.6, 4.76], [1.27, 6.37, 4.1], [5.27, 8.92, 1.68], [4.8, 5.75, 5.49], [2.04, 1.4, 4.63], [0.06, 4.99, 2.42], [1.08, 0.35, 9.19], [6.37, 3.67, 4.85], [3.57, 9.98, 3.27], [4.57, 6.5, 2.19], [2.86, 1.7, 9.93], [2.58, 1.95, 2.28], [1.2, 10.12, 2.84], [7.1, 7.99, 3.65], [6.84, 5.57, 3.48], [6.69, 0.9, 0.68], [6.25, 2.98, 9.3], [9.22, 4.09, 7.88], [9.81, 0.72, 4.49], [3.8, 5.99, 8.05], [2.5, 5.08, 2.41], [0.6, 2.65, 9.12], [6.21, 0.4, 3.24]], "Fe": [[6.56, 8.54, 7.7], [8.87, 0.16, 9.91], [0.02, 2.76, 5.69], [5.24, 7.48, 9.42], [4.69, 8.01, 4.22], [8.48, 2.49, 9.92], [8.99, 6.34, 4.32], [4.79, 9.85, 9.5], [2.65, 9.73, 0.86], [9.7, 4.7, 0.07], [7.38, 6.05, 8.04], [3.71, 0.15, 5.69], [0.23, 7.68, 6.02], [1.68, 3.72, 0.78], [8.56, 9.35, 5.95], [2.36, 4.05, 4.59], [4.25, 3.53, 1.31], [2.04, 1.91, 7.26], [9.77, 6.36, 8.46], [8.84, 6.83, 1.76], [6.83, 0.76, 8.31], [5.65, 4.34, 7.31], [9.37, 1.22, 7.59], [4.45, 1.82, 7.84], [1.05, 6.47, 0.57], [1.65, 5.02, 8.68], [0.56, 5.26, 6.28], [0.26, 8.65, 8.27], [2.97, 9.92, 8.01], [2.64, 6.49, 5.96], [6.88, 6.94, 5.76], [8.56, 1.35, 2.36], [0.6, 2.73, 3.22], [3.33, 5.81, 0.3], [1.01, 10.1, 6.34], [2.55, 7.79, 2.42], [7.75, 1.64, 5.0], [4.41, 2.12, 3.85], [6.64, 6.98, 1.21], [7.91, 9.16, 1.77], [4.32, 8.12, 6.79], [8.29, 4.49, 5.69], [5.77, 5.18, 9.88], [3.72, 3.73, 9.1]]}}, "density": {"method": "The volume that VASP's r²SCAN gave after the learned potential's quench.", "known_error": "Against 31 measured amorphous metals it was 3% high on average, and its root-mean-square error in a change was 9%.", "g_per_cm3": 7.76}}